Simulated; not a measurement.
{"formula": "Mg3ZnO4", "space_group": "P4/mmm", "property": "phonon spectrum", "method": {"name": "harmonic phonons by finite displacements in r²SCAN", "program": "The DFT code for the forces and phonopy 4.13 for the interpolation, with our own scripts for the force constants and sums", "known_error": "In our tests of r²SCAN on insulators without moments, the highest optical frequency at Γ, without any longitudinal shift, was typically 1.3% from the measured one (91 crystals) and the entropy at 298 K 1.2% (62), with nine in ten within about 6 and 4%, but one soft polar mode was 30% too low."}, "notes": ["The force constants are from frozen waves at 12 distinct wavevectors, on a superlattice that is at least 11 Å across.", "The LO–TO splitting is from Born charges and ε∞ found by perturbation theory with r²SCAN.", "The optical frequencies at Γ are without the shift of the longitudinal modes.", "The sums over the modes are given whether or not the crystal survives to each temperature, and leave out anharmonicity and thermal expansion.", "An instability between the calculated wavevectors could be missed, as could a weak one to a uniform strain.", "The Debye temperature is that of a Debye spectrum with the same mean frequency, and can lie far from the usual one, which rests on the sound waves.", "The dispersion's lines are in the reciprocal axes of the conventional cell, and run from Γ up to the wave that doubles the primitive cell. A point with * is interpolated, which is least sure for the lowest branches, and can make a real mode imaginary. At ζ = 0 the longitudinal modes have their shift for that direction.", "The remaining notes are on the crystal's structure and ground state.", "The gap in r²SCAN is typically 20 to 30% too narrow, by our tests."], "structure": {"cell": {"a": 2.987, "c": 8.439}, "sites": [["Mg", "1a", 0, 0, 0], ["Mg", "2h", 0.5, 0.5, 0.2505], ["Zn", "1b", 0, 0, 0.5], ["O", "1c", 0.5, 0.5, 0], ["O", "1d", 0.5, 0.5, 0.5], ["O", "2g", 0, 0, 0.2476]], "relaxed_in": "r²SCAN", "starting_structure": "a calculated one from the Alexandria database"}, "values": {"has_imaginary_modes": false, "highest_frequency_cm-1": 694, "optical_frequencies_at_gamma_cm-1": [150, 150, 208, 208, 233, 266, 266, 317, 345, 345, 371, 394, 396, 396, 406, 406, 432, 432, 529, 586, 623], "highest_longitudinal_frequency_at_gamma_cm-1": 694, "frequencies_at_zone_boundary_cm-1": {"Z": [92, 92, 113, 113, 141, 173, 207, 207, 269, 269, 317, 345, 345, 390, 390, 407, 417, 417, 428, 428, 515, 566, 644, 687], "X": [147, 162, 218, 249, 263, 267, 285, 299, 304, 316, 330, 348, 354, 355, 364, 409, 444, 450, 482, 515, 561, 571, 572, 584], "R": [147, 162, 220, 252, 261, 262, 272, 280, 288, 350, 353, 363, 372, 376, 386, 395, 396, 448, 467, 488, 558, 583, 585, 586], "M": [166, 181, 181, 275, 319, 319, 326, 334, 370, 370, 404, 404, 423, 423, 425, 437, 438, 440, 479, 479, 488, 488, 538, 538], "A": [170, 184, 184, 297, 309, 319, 319, 323, 369, 369, 404, 404, 428, 431, 433, 433, 438, 447, 450, 450, 512, 512, 532, 532]}, "dispersion_cm-1": {"(ζ, 0, 0)": {"ζ = 0": [0, 0, 0, 150, 153, 208, 208, 233, 266, 268, 317, 345, 371, 378, 394, 396, 406, 406, 432, 432, 529, 586, 623, 671], "ζ = 1/8*": [62, 76, 114, 156, 181, 202, 215, 267, 274, 284, 337, 338, 371, 378, 391, 391, 400, 405, 425, 447, 525, 593, 618, 669], "ζ = 1/4": [112, 136, 178, 179, 212, 232, 254, 270, 309, 319, 327, 370, 378, 380, 383, 397, 404, 406, 408, 481, 509, 598, 602, 657], "ζ = 3/8*": [139, 159, 208, 218, 254, 255, 270, 297, 306, 325, 326, 361, 363, 368, 377, 390, 417, 464, 469, 481, 521, 583, 584, 628], "ζ = 1/2": [147, 162, 218, 249, 263, 267, 285, 299, 304, 316, 330, 348, 354, 355, 364, 409, 444, 450, 482, 515, 561, 571, 572, 584]}, "(ζ, ζ, 0)": {"ζ = 0": [0, 0, 0, 150, 153, 208, 208, 233, 266, 268, 317, 345, 371, 378, 394, 396, 406, 406, 432, 432, 529, 586, 623, 671], "ζ = 1/8*": [99, 102, 141, 183, 193, 195, 249, 276, 284, 299, 340, 360, 362, 367, 389, 396, 407, 416, 433, 448, 520, 592, 608, 657], "ζ = 1/4": [149, 151, 189, 232, 253, 285, 310, 315, 318, 342, 355, 367, 391, 393, 393, 409, 432, 437, 445, 487, 488, 564, 566, 608], "ζ = 3/8*": [164, 172, 194, 274, 302, 303, 312, 356, 357, 380, 392, 393, 399, 404, 415, 427, 431, 451, 468, 476, 516, 518, 524, 552], "ζ = 1/2": [166, 181, 181, 275, 319, 319, 326, 334, 370, 370, 404, 404, 423, 423, 425, 437, 438, 440, 479, 479, 488, 488, 538, 538]}, "(0, 0, ζ)": {"ζ = 0": [0, 0, 0, 150, 150, 208, 208, 247, 266, 266, 317, 345, 345, 381, 396, 396, 406, 406, 432, 432, 524, 580, 623, 694], "ζ = 1/8*": [27, 27, 40, 147, 147, 208, 208, 240, 266, 266, 317, 345, 345, 386, 395, 395, 408, 408, 432, 432, 523, 578, 627, 694], "ζ = 1/4*": [54, 54, 80, 138, 138, 207, 207, 220, 268, 268, 317, 345, 345, 392, 392, 395, 412, 412, 431, 431, 520, 572, 634, 691], "ζ = 3/8*": [78, 78, 117, 124, 124, 194, 207, 207, 269, 269, 317, 345, 345, 390, 390, 403, 415, 415, 429, 429, 516, 568, 641, 689], "ζ = 1/2": [92, 92, 113, 113, 141, 173, 207, 207, 269, 269, 317, 345, 345, 390, 390, 407, 417, 417, 428, 428, 515, 566, 644, 687]}}, "density_of_states": {"bin_width_cm-1": 40, "percent_of_modes": [0, 0, 1, 5, 6, 4, 8, 9, 10, 16, 15, 7, 3, 6, 4, 2, 1, 0]}, "mean_frequency_cm-1": 367, "mean_frequency_by_element_cm-1": {"Mg": 343, "Zn": 186, "O": 430}, "debye_temperature_of_the_mean_frequency_K": 704, "widest_gap_cm-1": 0, "zero_point_energy_meV_per_atom": 68.2, "vibrational_free_energy_meV_per_atom": {"50 K": 68, "100 K": 68, "200 K": 62, "298 K": 49, "600 K": -26, "1000 K": -181}, "vibrational_entropy_J_per_K_mol_atoms": {"50 K": 0.3, "100 K": 2.2, "200 K": 9.0, "298 K": 15.8, "600 K": 30.9, "1000 K": 43.0}, "isochoric_heat_capacity_J_per_K_mol_atoms": {"50 K": 1.0, "100 K": 5.4, "200 K": 14.5, "298 K": 19.1, "600 K": 23.2, "1000 K": 24.3}, "isochoric_specific_heat_at_298_K_J_per_g_K": 0.755, "mean_on_site_force_constant_N_per_m": {"Mg": 184, "Zn": 155, "O": 185}, "rms_displacement_along_one_axis_at_298_K_Å": {"Mg": 0.065, "Zn": 0.067, "O": 0.065}, "rms_displacement_along_one_axis_at_0_K_Å": {"Mg": 0.047, "Zn": 0.039, "O": 0.052}, "rms_displacement_by_axis_at_298_K_Å": {"Mg": {"c": 0.065, "perpendicular to c": 0.065}, "Zn": {"c": 0.068, "perpendicular to c": 0.067}, "O": {"c": 0.065, "perpendicular to c": 0.066}}}, "ground_state": {"method": "r²SCAN", "program": "dft", "energy_above_hull_meV_per_atom": 24, "magnetic_order": "none"}, "notes_on_the_results": {"notes": ["The zone's boundary is listed only where a wave doubles the cell. The softest mode there has 73% of its kinetic energy on Zn, 16% on O and 11% on Mg, and moves the atoms mostly perpendicular to c. Zn moves furthest.", "The spectrum has no gap wider than 6 cm⁻¹."]}, "run_times": {"this_property": ["r²SCAN single point, 33 runs: from 8 s (8 atoms, 256 k-points) to 28 s (16 atoms, 128 k-points) on 4 vCPUs (AMD EPYC), summing to 10 min.", "r²SCAN single point, 23 runs (32 atoms, 64 k-points): 13 to 17 s each on 16 vCPUs (AMD EPYC), summing to 5.8 min.", "r²SCAN DFPT permittivity and Born charges with their ground state (8 atoms, 128 k-points, further k-points of its own for the field's response): 11 s on 4 vCPUs (AMD EPYC).", "phonopy, phonon spectrum and thermal properties from given force constants (8 atoms): 2 s on 4 vCPUs (AMD EPYC).", "phonopy, phonon density of states from given force constants (8 atoms): 2 s on 4 vCPUs (AMD EPYC).", "phonopy, phonon dispersion from given force constants (8 atoms): 2 s on 4 vCPUs (AMD EPYC).", "Together these used 2.2 vCPU-hours."]}}